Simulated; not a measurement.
{"formula": "NiPt3Al2", "space_group": "Cmmm", "property": "optical response and colour of a metal", "method": {"name": "r²SCAN", "program": "dft", "known_error": "In our tests on 21 metals, its reflectance near 633 nm missed the measured one by 4 percentage points in the median, but by 19 to 28 in copper, TiN and AuAl₂, and in an earlier test by 38 in VN."}, "notes": ["The spectrum is that of independent particles, without local fields or spin–orbit coupling. The free electrons' damping isn't calculated, but taken as 0.1 eV. The transitions between bands are smeared by 0.1 eV, and their lifetimes, which would smooth peaks and dips, are left out.", "A reflectance is a flat surface's at normal incidence, and the colour is that of its mirror reflection in daylight. They and ε are means over polarisations. The film is free-standing and has that mean ε, and the sunlight is AM1.5G. The sphere is far smaller than the wavelength, and a value for a range is a mean over photon energy.", "The lowest plasmon is taken as the first energy at which ε₁ rises through zero with an ε₂ under 2, or under 5 if that zero is sharp. The strongest peak of energy loss can lie far higher. Over 8 eV ε₁ often grazes zero, so the plasmon can be many eV wide, and another zero could have counted. Its energy hasn't been tested against measurement."], "structure": {"cell": {"a": 3.903, "b": 11.834, "c": 3.57}, "sites": [["Ni", "2a", 0, 0, 0], ["Pt", "2c", 0.5, 0, 0.5], ["Pt", "4j", 0, 0.1674, 0.5], ["Al", "4i", 0, 0.3419, 0]], "relaxed_in": "r²SCAN", "starting_structure": "a guess, made by putting other elements into another crystal's structure, and relaxing or resizing it with learned potentials"}, "values": {"unscreened_plasma_energy_of_free_electrons_eV": 4.27, "least_unscreened_plasma_energy_over_polarisations_eV": 3.33, "polarisation_of_plasmon_and_onset": "along c", "lowest_plasmon_eV": 19.67, "interband_onset_eV": null, "reflectance_percent": {"450 nm": 55, "550 nm": 64, "633 nm": 60, "650 nm": 60}, "permittivity_at_633_nm": {"ε1": 0.36, "ε2": 31}, "interband_ε2": {"0.5 eV": 40, "0.75 eV": 38, "1 eV": 35, "1.25 eV": 32, "1.5 eV": 29, "2 eV": 31, "3 eV": 12, "5 eV": 6.9}, "colour_CIELAB": {"L*": 83, "a*": -3, "b*": 6, "C*": 7}, "sunlight_absorbed_by_an_opaque_piece_percent": 40, "daylight_through_a_10_nm_film_percent": 17, "width_of_hyperbolic_range_eV": 0.0, "absorption_of_a_small_sphere_in_water_um2_per_um3": {"400 to 700 nm": 15, "700 to 1350 nm": 4.2}, "mean_interband_ε2_from_800_to_2500_nm": 35}, "ground_state": {"method": "r²SCAN", "program": "dft", "energy_above_hull_meV_per_atom": 2, "magnetic_order": "none"}, "notes_on_the_results": {"notes": ["The free electrons' plasma energy is 4.27 eV (3.9 along a, 3.3 along b and 5.3 along c). The plasmon is given for light polarised along c, where the crystal conducts best. That polarisation's ε₁ first rises through zero at 1.57 eV, but with an ε₂ of 34 that is too damped to count as a plasmon. The lowest zero that is sharp, or has little loss, is the plasmon at 19.67 eV.", "For light polarised along c, the ε₂ of the transitions between bands is already over 1 at 0.3 eV, the lowest energy that is looked at, so no onset is given. A clear window, in which it stays under 1 just above the plasmon, is looked for only where the plasmon lies under 5 eV.", "At 633 nm, by axis, ε is 6.4 + 30i along a, 1.4 + 29i along b and −6.8 + 33i along c. Depending on the polarisation, it reflects 57% along a, 59% along b and 65% along c, a contrast of 8 points.", "The absorption of a small sphere of it in water has no strong, clear peak between 0.5 and 5 eV, but rises to 63 μm² per μm³ by 5 eV. The sphere's plasmon needs ε₁ near −3.5 and a small ε₂.", "From 3.22 eV to 4.49 eV, ε₁ is negative for one polarisation and positive for another, and that is the widest of several such stretches. But to count as hyperbolic it has to be larger in size than ε₂ in both, and no such range is 0.05 eV wide. Within that stretch it comes nearest at 3.80 eV, where ε is 1.3 + 11i along a, −0.10 + 9.0i along b and −3.1 + 7.6i along c."]}, "run_times": {"this_property": ["r²SCAN single point with independent-particle optics (6 atoms, 720 k-points, 47 empty bands): 9.7 min on 4 vCPUs (AMD EPYC)."]}}